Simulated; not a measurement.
{"formula": "IrSbTe", "space_group": "P2_13", "property": "Raman spectrum", "method": {"name": "harmonic modes at Γ, from force constants, Born charges and Raman tensors by perturbation theory in r²SCAN, with Placzek's formula for a powder's areas at 532 nm and 300 K, off resonance", "program": "The DFT code, with our own scripts for the modes, their symmetries and their areas", "known_error": "In our tests on 40 insulators, half of 110 measured Raman lines were met within 1.4%, and nine in ten within 7%; the line of largest area was the one that is measured strongest in 8 of 10 crystals (whose spectra we took from memory), and no efficiency was set against a measured one."}, "notes": ["Strongest means of largest area. Widths aren't calculated, and a narrow line may stand taller.", "Only a few kinds of bond are examined in naming a mode's motion, so it may also stretch others.", "Stability away from Γ wasn't calculated.", "The values leave out spin–orbit coupling."], "caution": "Some of these results are doubtful; see the notes after them.", "structure": {"cell": {"a": 6.448}, "sites": [["Ir", "4a", 0.0021, 0.0021, 0.0021], ["Sb", "4a", 0.6268, 0.6268, 0.6268], ["Te", "4a", 0.3749, 0.3749, 0.3749]], "relaxed_in": "r²SCAN", "starting_structure": "a calculated one from the Materials Project"}, "values": {"lines_allowed_by_symmetry": 14, "strongest_line_cm-1": 183, "strongest_line_percent_of_area": 81, "strongest_line_efficiency_1e-9_per_cm_per_sr": 11000, "total_efficiency_1e-9_per_cm_per_sr": 13000, "lines": [{"frequency_cm-1": 95, "symmetry": "T", "area_percent_of_strongest": "<1", "kinetic_energy_and_motion": "Ir 42%, Te 30%, Sb 29%"}, {"frequency_cm-1": 96, "symmetry": "A", "area_percent_of_strongest": "<1", "kinetic_energy_and_motion": "Ir 35%, Te 34%, Sb 31%"}, {"frequency_cm-1": 110, "symmetry": "E", "area_percent_of_strongest": 1, "kinetic_energy_and_motion": "Ir 61%, Sb 21%, Te 18%"}, {"frequency_cm-1": 143, "symmetry": "T", "area_percent_of_strongest": 1, "kinetic_energy_and_motion": "Ir 73%, Sb 15%"}, {"frequency_cm-1": 147, "symmetry": "A", "area_percent_of_strongest": "<1", "kinetic_energy_and_motion": "Ir 64%, Sb 22%"}, {"frequency_cm-1": 148, "symmetry": "T", "area_percent_of_strongest": 2, "kinetic_energy_and_motion": "Ir 62%, Sb 23%, Te 15%"}, {"frequency_cm-1": 154, "symmetry": "E", "area_percent_of_strongest": 4, "kinetic_energy_and_motion": "Te 61%, Sb 38%; stretches Ir–Te"}, {"frequency_cm-1": 161, "symmetry": "T", "area_percent_of_strongest": 2, "kinetic_energy_and_motion": "Te 66%, Sb 33%; stretches Ir–Te"}, {"frequency_cm-1": 182, "symmetry": "T", "area_percent_of_strongest": "<1", "kinetic_energy_and_motion": "Te 71%, Ir 19%; stretches Ir–Te"}, {"frequency_cm-1": 183, "symmetry": "A", "area_percent_of_strongest": 100, "kinetic_energy_and_motion": "Te 52%, Sb 48%"}, {"frequency_cm-1": 191, "symmetry": "T", "area_percent_of_strongest": "<1", "kinetic_energy_and_motion": "Sb 68%, Te 17%; stretches Ir–Sb"}, {"frequency_cm-1": 194, "symmetry": "E", "area_percent_of_strongest": 3, "kinetic_energy_and_motion": "Sb 41%, Ir 38%, Te 21%; stretches Ir–Sb and Ir–Te"}, {"frequency_cm-1": 199, "symmetry": "T", "area_percent_of_strongest": "<1", "kinetic_energy_and_motion": "Sb 41%, Ir 40%, Te 19%; stretches Ir–Sb and Ir–Te"}, {"frequency_cm-1": 207, "symmetry": "T", "area_percent_of_strongest": 8, "kinetic_energy_and_motion": "Sb 54%, Te 42%"}], "optical_modes_by_where_symmetry_allows_them": {"Raman": "3A + 3E", "Raman and infrared": "8T"}, "mean_electronic_permittivity": 17.83}, "ground_state": {"method": "r²SCAN", "program": "dft", "energy_above_hull_meV_per_atom": 0, "magnetic_order": "none"}, "notes_on_the_results": {"notes": ["In the vibration at 183 cm⁻¹, with the largest move of an atom taken as 0.1 Å, the first-order changes of length include +0.02 Å for Ir–Te (2.69 Å long) and −0.20 Å for Sb–Te (2.81 Å long).", "With a least direct gap of only 1.29 eV in r²SCAN, the Raman strengths are rough, and in our test a gap of 1.2 eV gave ZnO the wrong strongest line. They grow fast as a gap narrows, so any error in the gap shows in them, and a laser of 2.33 eV that is near the real gap, or above it, gives other strengths, by resonance.", "Polar modes are given at their transverse frequencies, with only the Raman area that is scattered within about 15 cm⁻¹ of those. Their longitudinal and oblique waves scatter at other frequencies, up to 219 cm⁻¹, and are left out of the lines, the total and the shares.", "The remaining notes are on the crystal's structure and ground state.", "Without spin–orbit coupling, a narrow gap in r²SCAN of a compound of Sb, Te, Hg or Tl can be too wide as well as too narrow."]}, "run_times": {"this_property": ["r²SCAN DFPT Γ-point phonons, permittivity and Born charges with their ground state (12 atoms, 5×5×5 k-mesh, further k-points of its own for the field's response): 53 s on 16 vCPUs (AMD EPYC).", "r²SCAN DFPT Raman tensors and χ⁽²⁾ with their ground state (12 atoms, 4×4×4 k-mesh, 6×6×6 k-mesh for the density and further k-points of its own for the field's response): 2.9 min on 16 vCPUs (AMD EPYC).", "Together these used 61 vCPU-minutes."]}}